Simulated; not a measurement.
{"material": "amorphous Sr₅₁Si₄₉ oxynitride with 24% N", "family": "silicate, aluminate and oxynitride glasses", "design": {"Al": 0, "Mg": 0, "Sr": 51, "La": 0, "Y": 0, "Sc": 0, "Ta": 0, "Ti": 0, "nitrogen": 24}, "nominal_atomic_percent": {"Sr": 21.89, "Si": 21.03, "O": 43.39, "N": 13.7}, "method": "A learned potential (a NEP fitted to r²SCAN) cooled 16 melts of about 399 atoms from 3762 K at 7 K/ps in LAMMPS. Anions were kept from pairing in the melts, and any percentage of N in the name is of the anions. The densities and neighbours are the potential's, at 300 K, over the 16 that stayed amorphous. The mean coordination counts the anions around a cation, which lie within 2.1 Å of Si and 3.3 Å of Sr, or 0.1 Å more for nitrogen. The neighbours are counted in the same way. The rest are means over small cells, which the potential quenched faster. r²SCAN in the DFT code relaxed the atoms without spin, in a cell whose volume the potential had set, and HSE06 was run on the result. A gap lies between a cell's highest filled and lowest empty levels at Γ, so tail and defect states count. The formation energy is from the elements' crystals and O₂ and N₂ molecules, with no correction. The quench is many orders of magnitude faster than any real melt's, and the glass has no hydrogen or pores, so a deposited film may be denser or lighter. This composition may crystallise, unmix or lose nitrogen when it is really melted.", "check_against_measurements": {"summary": "This method's density was compared with 56 measurements on bulk silicate, aluminate and oxynitride glasses, of which 23 were new after the potential's last refit. It was 4% low on average and 11% low at worst, in the only glass with Ta, and a change between two glasses was off by 3.7% (root mean square). Only one glass had Ti, and every one with nitrogen also had Mg, Sr, Sc, Y or La. The number density is the same quantity over the known mean mass, so it has the same errors. No deposited film was compared, and nor was any gap, formation energy or coordination number.", "properties": {"density": {"bar": "met", "least_change_taken_as_resolved": "8%"}, "number density": {"bar": "met", "least_change_taken_as_resolved": "8%"}}}, "density_g_per_cm3": {"mean": 3.731, "standard_error": 0.007}, "atoms_per_nm3": {"mean": 66.193, "standard_error": 0.124}, "mean_coordination": {"mean": 5.464, "standard_error": 0.015}, "formation_energy_ev_per_atom": {"mean": -2.666, "standard_error": 0.015}, "r2scan_gap_ev": {"mean": 3.085, "standard_error": 0.06}, "hse06_gap_ev": {"mean": 3.933, "standard_error": 0.062}, "each_glass_density_g_per_cm3": [3.712, 3.719, 3.723, 3.691, 3.731, 3.731, 3.703, 3.701, 3.74, 3.778, 3.758, 3.769, 3.699, 3.731, 3.735, 3.772], "neighbours": {"Si": {"O": {"number": 2.566, "distance_angstrom": 1.658}, "N": {"number": 1.433, "distance_angstrom": 1.721}}, "Sr": {"O": {"number": 5.495, "distance_angstrom": 2.662}, "N": {"number": 1.376, "distance_angstrom": 2.831}}}, "small_cells": {"asked": 6, "relaxed": 6, "with_hse06": 6, "whose_relaxation_ended_early": 0, "with_crystalline_order": 0}, "run_times": ["a learned potential's quench at 7 K/ps in LAMMPS, 4 melts to a run, 4 runs (396 to 403 atoms): 2,720 to 3,176 s each on 4 vCPUs (AMD EPYC, Intel Xeon).", "a learned potential's quench of 6 small cells in LAMMPS (77 atoms): 210 s on 4 vCPUs (AMD EPYC).", "r²SCAN relaxation, 6 runs (77 to 84 atoms): 20 to 82 s each on 16 vCPUs (AMD EPYC).", "r²SCAN single point, 6 runs (77 to 84 atoms): 5 to 28 s each on 16 vCPUs (AMD EPYC, Intel Xeon).", "HSE06 single point, 6 runs (77 to 84 atoms): 13 to 31 s each on 16 vCPUs (AMD EPYC, Intel Xeon)."]}